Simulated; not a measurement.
{"formula": "Ti2Nb2Mo3", "space_group": "C2/m", "property": "Bader charges", "method": {"name": "r²SCAN, with Bader's analysis of the density", "program": "our DFT code", "known_error": "In our tests on over 100 crystals, our DFT code's and VASP's mean charges of an element differed by 0.01 e in the median, and by about 0.3 e at most, in perchlorates, where our DFT code's match a calculation with all the electrons."}, "notes": ["Sites are numbered by element in the order of the structure's list, and are given only where an element's atoms differ by 0.05 e or more.", "A Bader charge is not an oxidation state: in a salt it's usually smaller, and in an alloy it also counts how the atoms share the space.", "Our own script averages the atoms' charges, and gives any maximum of the density on a bond between two like atoms of a non-metal or metalloid to those atoms.", "Electrons between the atoms, as in an electride, count as an atom's unless the density has a maximum there."], "values": {"mean_charges_e": {"Ti": 1.1, "Nb": 0.17, "Mo": -0.85}, "charges_of_unlike_sites_e": {"Mo1": -0.92, "Mo2": -0.81}, "mean_basin_volumes_Å3": {"Ti": 10.9, "Nb": 17.0, "Mo": 19.8}}, "structure": {"cell": {"a": 9.791, "b": 4.422, "c": 5.353, "beta": 96.62}, "sites": [["Ti", "4i", 0.4257, 0, 0.7199], ["Nb", "4i", 0.279, 0, 0.1617], ["Mo", "2a", 0, 0, 0], ["Mo", "4i", 0.1361, 0, 0.5794]], "relaxed_in": "r²SCAN", "starting_structure": "a calculated one from the Alexandria database"}, "ground_state": {"method": "r²SCAN", "program": "our DFT code", "energy_above_hull_meV_per_atom": 4, "magnetic_order": "none"}, "run_times": {"this_property": ["Our DFT code, r²SCAN single point with Bader charges (7 atoms, 864 k-points): 17 s on 16 vCPUs (AMD EPYC)."]}}